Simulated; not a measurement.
{"compound": "Ga2Br6", "formula": "Br6Ga2", "g_per_mol": 618.9, "ligands_with_charges_guessed_from_their_bond_lengths": {"Br": "[Br-], bound 4 by 1 Br, 2 by 1 Br to 2 metal atoms"}, "crystal": "The start is a measured structure (Troyanov et al., 2004, Zeitschrift fuer Kristallographie (149,1979-) 219 88; COD 8103998). As it's used here, it's in P2_1/c and is made of molecules, with 2 Br6Ga2 in a primitive cell.", "method": "Plane-wave PAW DFT in VASP 6.6.1, at 520 eV, without spin–orbit coupling. rev-vdW-DF2 relaxed the crystal, with its cell and in its starting symmetry unless a mode at Γ proved clearly unstable, and the free molecule. r²SCAN-D4, r²SCAN+rVV10 and, in all but the dearest crystals, PBE0-D4 are single points on those structures. The compound is taken to stay this crystal and to evaporate whole: melting, other crystal forms, the loss of a ligand and decomposition weren't calculated, so a value doesn't show that it can be sublimed. Each molecule is in a cube that keeps it over 9 Å from its images, with a dipole correction. The crystal's k-mesh is 3×2×2 for its energies, in a primitive cell of 5.6×8.9×11.0 Å. PBE0's exact exchange is cut off at 7 Å in both phases. No other size of molecule was tried in the vapour. Every method shares rev-vdW-DF2's harmonic vibrations. The crystal has no thermal expansion or disorder, which overstates the entropy of sublimation and the pressure. The gas is ideal, with one conformer and any mirror image. Above its melting point the real pressure is the liquid's, which is lower. The vibrations come from finite differences, of 0.007 Å in the gas and 0.015 Å in the crystal, in a cell of 32 atoms at one k-point, with Phonopy and no dipole–dipole correction. Imaginary modes count as real, and none as under 8 cm⁻¹.", "known_errors": ["In a check against measurements, rev-vdW-DF2 met our marks for enthalpies and temperatures, but missed our mark for changes between like compounds. They're mostly halides, carbonyls, cyclopentadienyls and β-diketonates, with no amide or alkoxide. Some vibrations, single points and gases' shapes were redone after its first scores.", "On 69 measured crystals the enthalpy's mean error was 13% in rev-vdW-DF2, 13% in r²SCAN-D4, 19% in r²SCAN+rVV10 and 11% in PBE0-D4, with biases of +8%, +3%, +17% and +3%. Part of that is the measurements', as two of one compound differ by 13% on average, in the 39 that have several. In rev-vdW-DF2 the change between 92 like pairs was off by 14 kJ/mol (81% of its mean size), with the right sign in 40 of the 53 changes of 10 kJ/mol or more.", "On 29, the kelvins at which a measured pressure is reached were off by 8%, 12%, 8% and 12%, in that order of methods, and the pressures by a mean 1.0, 1.6, 1.0 and 1.7 powers of ten. For the 16 metal-organics, hypothetical packings included, log10 of the calculated pressure over the measured one averaged +1.2, +1.9, +0.1 and +2.4, and 9 M(acac)3's entropies of sublimation were 12 to 20% too high, which r²SCAN+rVV10's high enthalpies offset.", "Hypothetical packings were off by 24% in 25 enthalpies and 15% in 6 temperatures, in rev-vdW-DF2. The worst temperature, ZrBr4's, was off by -44%.", "A second DFT program, our DFT code, repeated 44 early crystals' static energies on the same structures. It differed by a mean 1.5% in r²SCAN+rVV10, but was always lower in rev-vdW-DF2: by 4 to 7% for compounds with carbon, and by up to 18% for halides.", "In small crystals, 680 eV (six tested) or finer grids (five) moved the static energies by 0.6% at most. Another 3 Å on the least vacuum and the mesh's least repeat (eleven) moved them by up to 0.3%, or 2% in SbI3. A larger cell for the vibrations moved six crystals' entropies by up to 1.6%, and their lowest optical modes by up to 7%, but in 39 whose first cell had forces of over 0.04 eV/Å it moved the entropy by up to 6%, and in 17 of those a low mode by 10 to 58%. ", "For a random 30 early molecules of over 35 atoms, a longer search of the gas's shapes, from another seed, gained at most 0.6 kJ/mol (0.3% of the static energy). "], "spin": {"net_unpaired_electrons": "0", "about": "No other spin of the crystal's own molecule was calculated. The monomer's spin was chosen separately."}, "sublimation": [{"change": "Ga2Br6, crystal → Ga2Br6, gas", "static_energy_kJ_per_mol": {"rev-vdW-DF2": 100.4, "r²SCAN-D4": 89.7, "r²SCAN+rVV10": 98.7, "PBE0-D4": 121.1, "range": "31.4 kJ/mol, 31% of their mean size"}, "enthalpy_at_298_K_kJ_per_mol": {"rev-vdW-DF2": 95.5, "r²SCAN-D4": 84.8, "r²SCAN+rVV10": 93.7, "PBE0-D4": 116.2, "range": "31.4 kJ/mol, 32% of their mean size"}, "entropy_at_298_K_and_1_bar_J_per_mol_K": 206, "zero_point_change_kJ_per_mol": -1.7}, {"change": "1/2 Ga2Br6, crystal → GaBr3 (the monomer), gas", "static_energy_kJ_per_mol": {"rev-vdW-DF2": 91.0, "r²SCAN-D4": 89.7, "r²SCAN+rVV10": 96.4, "PBE0-D4": 107.4, "range": "17.7 kJ/mol, 18% of their mean size"}, "enthalpy_at_298_K_kJ_per_mol": {"rev-vdW-DF2": 86.1, "r²SCAN-D4": 84.8, "r²SCAN+rVV10": 91.5, "PBE0-D4": 102.5, "range": "17.7 kJ/mol, 19% of their mean size"}, "entropy_at_298_K_and_1_bar_J_per_mol_K": 175, "zero_point_change_kJ_per_mol": -1.7}], "vapour_pressure_over_the_crystal": {"°C": [25, 50, 100, 150], "log10_Pa": {"rev-vdW-DF2": [-0.7, 0.6, 2.6, 4.1], "r²SCAN-D4": [0.9, 2.1, 3.9, 5.3], "r²SCAN+rVV10": [-0.6, 0.6, 2.6, 4.2], "PBE0-D4": [-3.8, -2.3, -0.1, 1.7], "range": [4.7, 4.4, 4.0, 3.6]}, "K_at_which_it_is_133_Pa_(1_Torr)": {"rev-vdW-DF2": 361, "r²SCAN-D4": 324, "r²SCAN+rVV10": 359, "PBE0-D4": 437, "range": "113 K, 31% of their mean size"}, "share_of_the_molecules_there": {"Ga2Br6": {"rev-vdW-DF2": 0.66, "r²SCAN-D4": 0.98, "r²SCAN+rVV10": 0.95, "PBE0-D4": 0.51}, "GaBr3 (the monomer)": {"rev-vdW-DF2": 0.34, "r²SCAN-D4": 0.022, "r²SCAN+rVV10": 0.046, "PBE0-D4": 0.49}}}, "parts_of_the_first_static_energy_kJ_per_mol": {"parting_the_rigid_molecules_in_rev-vdW-DF2": 100.8, "their_relaxing_in_the_gas_in_rev-vdW-DF2": -0.4, "the_D4_term_of_r²SCAN-D4": 57.4, "the_D4_term_of_PBE0-D4": 130.5}, "in_rev-vdW-DF2": {"mean_bonds_Å": {"measured": {"Ga–Br": 2.361}, "relaxed_crystal": {"Ga–Br": 2.39}, "gas": {"Ga–Br": 2.385}}, "crystal": {"density_g_per_cm3": 3.99, "short_contacts_between_molecules_Å": {"Br···Br": 3.79, "Br···Ga": 4.39}, "lowest_optical_modes_at_Γ_cm-1": "24 33 35 35 36 39 42 43 44 50 55 61", "space_group": "P2_1/c", "hall_symbol": "-P 2ybc", "cell_Å_and_degrees": [8.877, 5.556, 10.963, 90.0, 107.668, 90.0], "fractional_sites": "Br 0.8316 0.7518 0.7131; Br 0.8311 0.2438 0.4509; Br 0.5010 0.7287 0.3827; Ga 0.7021 0.4986 0.5500"}, "gas": {"Ga2Br6": {"search": "The learned potential OrbMol-v2 relaxed 8 shaken starts, with any groups turned, and no other isomer tried. DFT relaxed the shape that it has in the crystal's start, and the potential's lowest. They ended within 0.3 kJ/mol.", "ligand_atoms_at_bonding_distance": "Ga has 4 Br (×2)", "dipole_D": 0.0, "symmetry_within_0.3_Å": {"symmetry_number": 4}, "lowest_modes_cm-1": "1 36 49 63 64 72 74 82 91 111 145 172", "structure_Å": "Br 2.024 -2.423 1.385; Br 0.903 -2.253 -2.449; Br -0.903 2.253 2.449; Br -2.024 2.423 -1.385; Br 1.458 0.999 -0.382; Br -1.458 -0.999 0.382; Ga 0.893 -1.427 -0.325; Ga -0.893 1.427 0.325"}, "GaBr3 (the monomer)": {"search": "The learned potential OrbMol-v2 relaxed 24 shaken starts, with its groups turned and its ligands swung about the metal. DFT relaxed the shape that it has in the crystal's start, and the potential's lowest. They ended within 0.3 kJ/mol.", "net_unpaired_electrons": 0, "ligand_atoms_at_bonding_distance": "Ga has 3 Br", "dipole_D": 0.0, "symmetry_within_0.3_Å": {"symmetry_number": 6}, "lowest_modes_cm-1": "78 78 104 214 331 331", "structure_Å": "Br 1.198 -1.109 1.577; Br 0.908 1.785 -1.069; Br -2.107 -0.676 -0.508; Ga 0.000 0.000 0.000"}}}, "doubts": ["Some of these results are doubtful; see the notes after them."], "notes_on_the_results": {"doubts": ["Free Ga2Br6 has 1 mode under 15 cm⁻¹ in size. Unless it's only a group's turning, such a mode swings too far in the harmonic model, and each may overstate the pressure two to four times."]}, "run_times": ["r²SCAN single point on a molecule, to choose its spin, in VASP, 2 runs (4 to 8 atoms): 54 to 88 s each on 16 vCPUs (AMD EPYC).", "rev-vdW-DF2 relaxation of a crystal and its cell in VASP (16 atoms): 128 s on 16 vCPUs (AMD EPYC).", "rev-vdW-DF2 force constants of a crystal by finite differences in VASP (32 atoms): 586 s on 16 vCPUs (Intel Xeon).", "phonons and free energies from the force constants, in Phonopy (16 atoms): 3 s on 4 vCPUs (AMD EPYC).", "single points on a crystal, up to r²SCAN+rVV10, in VASP (16 atoms): 194 s on 16 vCPUs (AMD EPYC).", "single points on a crystal, up to PBE0, in VASP (16 atoms): 600 s on 16 vCPUs (AMD EPYC).", "rev-vdW-DF2 single point on a molecule in its crystal's shape, in VASP (8 atoms): 51 s on 16 vCPUs (AMD EPYC).", "a search of a molecule's shapes, with the learned potential OrbMol-v2, 2 runs (4 to 8 atoms): 11 to 14 s each on 8 vCPUs (AMD EPYC, Intel Xeon).", "rev-vdW-DF2 relaxation of a molecule in VASP, 4 runs (4 to 8 atoms): 75 to 205 s each on 16 vCPUs (AMD EPYC, Intel Xeon).", "rev-vdW-DF2 force constants of a molecule by finite differences in VASP, 2 runs (4 to 8 atoms): 290 to 657 s each on 16 vCPUs (AMD EPYC).", "single points on a molecule, up to r²SCAN+rVV10, in VASP, 2 runs (4 to 8 atoms): 172 to 331 s each on 16 vCPUs (AMD EPYC).", "single points on a molecule, up to PBE0, in VASP, 2 runs (4 to 8 atoms): 103 to 108 s each on 16 vCPUs (AMD EPYC)."]}